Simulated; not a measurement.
{"formula": "NH4FePO4·H2O", "space_group": "Pc", "property": "lattice thermal conductivity", "of": {"temperature_K": 600}, "method": {"name": "the phonons' Boltzmann equation with three-phonon, four-phonon and isotope scattering but none by spins, and wave-like tunnelling between branches, on forces from r²SCAN+U+rVV10", "program": "The DFT code, phono3py 4.13 and FourPhonon 1.3, with our own scripts for the force constants", "known_error": "In our tests near 300 K, some in PBEsol, crystals that were too anharmonic for this method or had imaginary modes came out at 0.3 to 4 times the measured value."}, "notes": ["The crystal is taken as perfectly ordered, and any mixing of its elements on one kind of site, as in a solid solution, would usually lower the conductivity, and greatly if their masses differ widely.", "The forces are those of the antiferromagnetic state that was calculated, at 0 K. Heat that the spins carry is left out, and so is their scattering of phonons. That scattering would lower the lattice's part, above all where the spins are disordered. In our test at 300 K, MnF₂, MnO and MnTe, and NiO and Fe₂O₃ with a U, came out at 0.7 to 1.4 times their measured conductivities, but Cr₂O₃ at 3.4 times.", "An element's sites are numbered in the order in which the structure lists them.", "Wavevectors q are in the reciprocal axes of the conventional cell.", "The remaining notes are on the crystal's structure and ground state.", "In our tests on oxides, the gap in r²SCAN with a U missed measured ones by 0.5 eV on average, and was about as often too wide as too narrow.", "r²SCAN+U+rVV10 can choose the wrong magnetic order, or give one to a crystal that really has none.", "With a U, an order of the d orbitals can distort a crystal far more than it really does."], "caution": "Some of these results are doubtful; see the notes after them.", "values": {"conductivity_W_per_m_K": null}, "structure": {"cell": {"a": 4.783, "b": 8.753, "c": 7.186, "beta": 128.32}, "sites": [["N", "2a", 0, 0.0298, 0], ["H", "2a", 0.1129, 0.1113, 0.1294], ["H", "2a", 0.1993, 0.0323, 0.5151], ["H", "2a", 0.3421, 0.2915, 0.8522], ["H", "2a", 0.5227, 0.3069, 0.1232], ["H", "2a", 0.8352, 0.0808, 0.8338], ["H", "2a", 0.8423, 0.0421, 0.5157], ["Fe", "2a", 0.8782, 0.4777, 0.0147], ["P", "2a", 0.4434, 0.3018, 0.513], ["O", "2a", 0.1393, 0.3256, 0.5245], ["O", "2a", 0.3616, 0.3711, 0.2849], ["O", "2a", 0.5257, 0.1306, 0.5294], ["O", "2a", 0.5702, 0.2847, 0.0113], ["O", "2a", 0.7869, 0.3891, 0.7205]], "relaxed_in": "r²SCAN+U+rVV10 (U = 2.5 eV on Fe)", "starting_structure": "a calculated one from the Materials Project"}, "ground_state": {"method": "r²SCAN+U+rVV10", "program": "dft", "energy_above_hull_meV_per_atom": 0, "magnetic_order": "antiferromagnetic"}, "notes_on_the_results": {"notes": ["Those differ slightly, which adds to the error of any difference between the runs, and can by itself fail a check.", "The conductivity isn't settled, since at 600 K the calculated widths of its phonons are on average 64.2% of their frequencies, counting none as over 100%, and we trust this perturbation theory only up to 8%. Without four-phonon scattering, whose calculated rates are unsure once they are so high, the mean width would be 16.1%. The fitted force constants give no imaginary phonon.", "Much of the heat would pass by tunnelling between modes, which this method overestimates in a crystal of weakly bound layers, chains or molecules. The solution itself came to 2.77 W/(m K), as a mean over directions. That and the figures below may be far off, and count as no values. In our tests, crystals that were too anharmonic mostly came out at 0.4 to 0.9 times their measured conductivities, but CuI at 4 times. The force constants were fitted to the forces in 70 randomly displaced supercells, with Born charges found by perturbation theory with PBEsol+U, on the crystal as relaxed in that, with a U of 3.5 eV on Fe.", "By direction, the solution came to 2.33 W/(m K) along a, 2.24 along b and 3.31 along c, and its principal values are 2.24, 2.32 and 3.76. The lowest lies along b. The lowest isn't settled, since much of it is tunnelling between modes, which this method overestimates across weakly bound layers or chains.", "The heat capacity is 3.38 MJ/(m³ K). In displacements as large as classical thermal motion's, the cubic forces are 23% of the harmonic ones. The strongest bonds set that figure, which says little of a loosely held atom. Over all the modes, most of which carry little heat, the phonons' widths are on average 64.2% of their frequencies, and would be 16.1% without four-phonon scattering. Four-phonon collisions make 63% of the scattering of those that carry the heat.", "Half of the heat is carried by phonons below 60 cm⁻¹, and nine tenths below 1033, in a spectrum that reaches 3569 and whose widest gap runs from 1792 to 2990. Half is carried by free paths of over 0.51 nm, in modes that hold 0.58% of the heat capacity. Half is carried by phonons that are faster than 2.8 km/s, and half by those that live longer than 0.20 ps. These medians follow whichever modes still carry the heat, so more scattering can raise them.", "By frequency, in steps of 200 cm⁻¹ from zero, the shares of the heat are 72, 8, 1, 1, 7 and 8%, with 3% above 1200. By branch, counted from the lowest at each wavevector, the first 6 carry 10, 28, 22, 2, 1 and 1%, and the other 78 together 36%.", "These are the 8 modes with the largest shares of the heat on this mesh of 225 wavevectors, each with its number of equivalent wavevectors, its frequency, speed and lifetime, and their joint share: branch 3 at q = (1/9, 0, 0), ×2, 53 cm⁻¹, 5.2 km/s, 0.90 ps, 9.2%; branch 2 at q = (1/9, 0, −1/5), ×2, 29 cm⁻¹, 3.3 km/s, 1.3 ps, 5.4%; branch 2 at q = (0, 1/5, 1/5), ×4, 37 cm⁻¹, 2.9 km/s, 1.0 ps, 5.1%; branch 2 at q = (0, 0, 1/5), ×2, 30 cm⁻¹, 2.9 km/s, 1.4 ps, 4.4%; branch 3 at q = (1/9, 1/5, 0), ×4, 59 cm⁻¹, 4.0 km/s, 0.39 ps, 3.6%; branch 2 at q = (1/9, 0, 0), ×2, 31 cm⁻¹, 3.2 km/s, 0.47 ps, 1.9%; branch 3 at q = (0, 1/5, 0), ×2, 36 cm⁻¹, 4.4 km/s, 0.34 ps, 1.8%; branch 1 at q = (2/9, 1/5, −1/5), ×4, 42 cm⁻¹, 2.9 km/s, 0.43 ps, 1.7%. The modes nearest Γ also stand for the longer waves that the mesh misses, so their shares, and those of the lowest frequencies, depend on the mesh. The four-phonon rates are sampled at random, so the lifetime and share of a mode that is scattered mostly that way can be far off.", "It would be 11% higher without four-phonon scattering, the same with one isotope of each element, and the same by relaxation times, which treat every collision as resisting the flow. Tunnelling between modes gives 97% of it, or 2.7 W/(m K), which is left out of the shares of the heat above. In grains of 100 nm, whose walls scatter every phonon, it is 2.77 W/(m K), or 100% as much. That includes 2.7 W/(m K) of tunnelling, which was calculated again with the walls' scattering added to the modes' widths. Of the heat in those grains, tunnelling aside, half is carried below 60 cm⁻¹ and nine tenths below 1033, and the lowest three branches carry 60%. Tunnelling isn't calculated again for the mean values without four-phonon scattering and with one isotope of each element, but is held at 2.7 W/(m K).", "By the fitted force constants, the lowest optical mode at Γ is 88 cm⁻¹, with 69% of its kinetic energy on O (26% on O3 and 19% on O2) and 21% on N; and the lowest mode of the waves that double the cell, at q = (0, 1/2, 0), is 21 cm⁻¹, with 49% of its kinetic energy on O (13% on O5 and 12% on O2), 32% on Fe and 16% on P. Under 40 cm⁻¹ the fit can be off by tens of cm⁻¹, and can hide a weak instability. A mode can be low because its atoms are heavy, so these shares needn't show which atom is held most loosely.", "At 600 K its phonons are strongly damped. Heat then also shifts their frequencies, which is left out, and can change the value by a third or more. The widths and the four-phonon share may be too high, and the conductivity too low, since the crystal has stiff bonds, with phonons up to 3569 cm⁻¹, and where such bonds swing, as in a molecular ion, this method can overstate four-phonon scattering. Hydrogen's zero-point motion is large, and its effect on the force constants is left out. In our test, r²SCAN gave LiH 1.5 times its measured conductivity, and NaH 3 times a pressed pellet's.", "A separate calculation of its harmonic spectrum, by frozen waves, found no imaginary mode at its own wavevectors.", "The remaining notes are on the crystal's structure and ground state.", "The crystal's relaxation began in space group Pmn2_1 with 28 atoms in the primitive cell, and didn't keep that symmetry.", "The lowest calculated mixture of competing phases rests on the fitted energy of Fe, with which that metal's compounds are usually off by 0.1 eV for each of its atoms, and seldom by over 0.3. Alloys and other metal-rich compounds of Fe are left out in r²SCAN+U+rVV10, and one of them might lower the mixture."]}, "run_times": {"this_property": ["Drawing of randomly displaced supercells: 13 s on 4 vCPUs (Intel Xeon).", "r²SCAN+U+rVV10 single point, 69 runs (spin-polarised): from 64 s (168 atoms, 4 k-points) to 13 min (280 atoms, 4 k-points) on 16 vCPUs, summing to 3.7 h.", "r²SCAN+U+rVV10 single point, with its SCF unconverged, 4 runs (spin-polarised): from 14 min (168 atoms, 4 k-points) to 30 min (280 atoms, 2 k-points) on 16 vCPUs (AMD EPYC), summing to 86 min.", "r²SCAN+U+rVV10 single point, 4 runs (spin-polarised): from 31 min (168 atoms, 4 k-points) to 97 min (280 atoms, 2 k-points) on 32 vCPUs (AMD EPYC), summing to 3.8 h.", "r²SCAN+U+rVV10 single point (168 atoms, 4 k-points, spin-polarised): 14 min on 16 vCPUs (AMD EPYC).", "PBEsol+U single point, 2 runs (56 atoms, 24 k-points, spin-polarised): 14 to 25 s each on 16 vCPUs (AMD EPYC).", "PBEsol+U search for the lowest filling of the orbitals (56 atoms, 6 k-points, spin-polarised, light settings): 81 s on 4 vCPUs (AMD EPYC).", "PBEsol+U relaxation, 2 runs (56 atoms, spin-polarised): 52 s (90 k-points, 2 steps) and 58 s (24 k-points, 11 steps) on 16 vCPUs (AMD EPYC).", "PBEsol+U single point with band energies, 2 runs (56 atoms, 90 k-points, spin-polarised): 42 s (bands at 10 k-points) and 94 s (bands at 69 k-points) on 16 vCPUs (AMD EPYC).", "PBEsol+U DFPT permittivity and Born charges with their ground state (56 atoms, 24 k-points, spin-polarised): 12 min on 16 vCPUs (AMD EPYC).", "phono3py and FourPhonon, phonon Boltzmann transport with three-phonon scattering and randomly sampled four-phonon processes, after a fit of force constants to given forces (28 atoms, 225 three-phonon q-points): 25 min on 32 vCPUs (AMD EPYC).", "Together these used 227 vCPU-hours."]}}